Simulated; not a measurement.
{"formula": "Ru2BrCl5", "space_group": "Pmmn", "property": "orbital make-up of the electronic states", "method": {"name": "r²SCAN+rVV10, with Löwdin's projections of the states", "program": "our DFT code", "known_error": "In our tests on 61 crystals, our DFT code and VASP agreed within 0.05 eV on a centre and 1 point on a share nine times in ten, but another choice of orbitals often changes a share by 10 to 60% of itself, and typically moves a centre by 0.1 eV, or by 0.3 for an early metal's d and 0.7 for a metal's p."}, "notes": ["Our DFT code projects the states on free atoms' orbitals, made orthogonal by Löwdin's method, and our own script averages over energy, so counts and shares are approximate.", "A shell's centre is the mean energy of the middle 80% of its filled states, over all its element's atoms, and its marks are the means around their 10% and 90% points. Its count includes its share of the bonds, so a formally empty shell has one too.", "Energies are from the Fermi level, and states are counted down to −12 eV, or −17 for Br 4p and Cl 3p. A shell may have gaps between its marks, so its centre is a mean and needn't be a level. Weight in a distant band can pull a mark far out, and the centre too.", "Densities of states are of both spins, and are converged to about 5%, except beside narrow peaks and in dips. Those at the Fermi level are averaged over about 0.1 eV, so beside a steep edge they take in its tail.", "The rest of the states lies in shells that aren't named, such as most elements' outer s, or in no orbital, as between the atoms. Most metals' empty p shells aren't projected on, so their neighbours' counts and shares take in part of that weight.", "These states are calculated without spin–orbit coupling, which would split Br 4p.", "The remaining notes are on the crystal's structure and ground state.", "Without a U, r²SCAN+rVV10 can turn an insulating oxide or halide with moments into a metal.", "r²SCAN+rVV10 can give a metal moments that are too large, or that the real one lacks, and can choose the wrong order."], "caution": "The crystal's structure or ground state is in some doubt; see the notes after the results.", "values": {"filled_shells": {"Ru 4d": {"electrons_per_atom": 6.7, "centre_eV": -2.58, "lower_mark_eV": -5.6, "upper_mark_eV": -0.3}, "Br 4p": {"electrons_per_atom": 5.1, "centre_eV": -3.23, "lower_mark_eV": -5.4, "upper_mark_eV": -1.1}, "Cl 3p": {"electrons_per_atom": 5.2, "centre_eV": -3.82, "lower_mark_eV": -5.7, "upper_mark_eV": -1.5}}, "states_at_the_fermi_level_per_eV_per_atom": 0.58, "mean_states_per_eV_per_atom_in_ranges_from_the_fermi_level": {"−1.5 to 0 eV": 0.76, "−0.3 to 0 eV": 0.95, "0 to 0.3 eV": 0.37, "0 to 1.5 eV": 0.18}, "shares_at_the_fermi_level_percent": {"Ru 4d": 62, "Cl 3p": 29, "Br 4p": 8, "the rest": 1}, "states_at_the_fermi_level_per_eV_per_atom_of_its_element": {"Ru 4d": 1.42, "Br 4p": 0.38, "Cl 3p": 0.27}}, "structure": {"origin_choice": 2, "cell": {"a": 5.642, "b": 10.529, "c": 6.182}, "sites": [["Ru", "4f", 0.5, 0.25, 0.2486], ["Br", "2a", 0.25, 0.25, 0.9193], ["Cl", "2b", 0.25, 0.75, 0.4436], ["Cl", "4e", 0.25, 0.094, 0.3991], ["Cl", "4e", 0.25, 0.5942, 0.9012]], "relaxed_in": "r²SCAN+rVV10", "starting_structure": "a calculated one, made by putting other elements into a structure from the Materials Project or the Crystallography Open Database and relaxing it with the learned potential PET-OMat"}, "ground_state": {"method": "r²SCAN+rVV10", "program": "our DFT code", "energy_above_hull_meV_per_atom": 9, "magnetic_order": "ferromagnetic", "kind_of_order_is_decided_in_this_method": false}, "notes_on_the_results": {"notes": ["Within 1.5 eV of the Fermi level the density of states, per eV and atom and averaged over about 0.1 eV, is highest (1.09) at −0.25 eV. It stays above half of that from −1.13 to +0.08 eV. Unaveraged, it is under 0.002, as in a gap or a very light band, from about +1.13 to +1.33 eV.", "The remaining notes are on the crystal's structure and ground state.", "The magnetic order is undecided, since the lowest states are too close to rank with confidence."]}, "run_times": {"this_property": ["Our DFT code, r²SCAN+rVV10 single point with density of states, 2 runs (16 atoms, 924-point k-mesh for the density of states, spin-polarised): 92 s (450 k-points) and 2.1 min (168 k-points) on 16 vCPUs."]}}